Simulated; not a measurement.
{"fragment": "SiH3SiH2", "formula": "Si2H5", "covered_by": "hfac*, 3 in the cell, or 1.9 a nm²", "abbreviations": {"hfac": "hexafluoroacetylacetonate, C5HO2F6"}, "face": "Ir(111)", "about": "Part of a network of reactions for the thermal atomic layer deposition of Ir on itself. The slab was cut from the crystal at rev-vdW-DF2's lattice (a = 3.859 Å), and is 11.1 Å thick, with its lowest 67% of atoms held. In rev-vdW-DF2's tests of this slab with Cl, CO and an adatom, a finer k-mesh than the energies' moved an energy of adsorption by up to 0.02 eV (1.0%), a wider cell (where the site was the same) by 0.05 eV (2.3%), and more held layers by 0.06 eV (2.9%), where the percentages are of those energies' mean size.", "method": "Plane-wave PAW DFT in our DFT code. rev-vdW-DF2 made the structures and vibrations, from starts that learned potentials proposed, and r²SCAN+rVV10, optB88-vdW and RPBE are single points on those structures. optB88-vdW is close kin to rev-vdW-DF2, so their agreement shows little. RPBE has no dispersion, so it binds large fragments too weakly, to the slab and to each other. A star marks what is adsorbed. Energies are electronic, with no zero-point energy unless they say so. PET-MAD ran with D3 dispersion. The slab is Ir150, with its lowest 100 atoms held, in a cell of 1.61 nm² by 35 Å, with a dipole correction. Its k-mesh is 2×2 shifted for structures and 3×3 shifted for energies, which are extrapolated from a Gaussian smearing of 0.2 eV. Each energy had a search for lower electronic states. rev-vdW-DF2's also tested for a magnet, and the other methods have spin only where it found one. In a bond or a structure the slab's atoms are marked (s) and the layer's (l), and z is from the slab's highest atom under the layer alone. Atoms count as bonded within 1.22 times the sum of their covalent radii plus 0.1 Å, and hollows of different stacking aren't told apart. Wavenumbers are with the slab held still, so by the reduced mass the stretch of a bond to one of its atoms is too low, by up to about half where that atom is much the lighter. The layer is held still too, so the stretch of a heavy atom's bond to one of its light atoms can be several times too low. The layer's copies are spectators, and whatever the equation names is added to them. Every structure has that same count, which stay whole on the slab but are arranged anew, and its energy is taken against the layer alone, as its own search arranged it, which needn't be the lowest way. What is added can squeeze the spectators into the rest of a small cell, which can cost more than on a wide face at this coverage. Only a metal atom that is added, bare or in a complex, may bond to spectators, and not if one of its ligands is their like. Any other bond to one counts as another species, and so as another step. Whether such a layer would form, or last at a process's temperature, isn't tested here.", "the_layer_alone_in_rev-vdW-DF2": {"copies_by_their_bonds": {"C to 1 Ir (×2); O to 1 Ir (×2)": 3}}, "known_errors": ["Against 9 binding energies of H, O and small molecules on Ru, Rh and Ir, derived from measurements, the mean absolute error was 0.33 eV (29% of the mean size) in rev-vdW-DF2, 0.49 (43%) in r²SCAN+rVV10, 0.33 (29%) in optB88-vdW and 0.29 (25%) in RPBE. In rev-vdW-DF2, all of them were too strong. RPBE's error is mostly that of NH₃ and two alkanes, which it binds too weakly or not at all. In rev-vdW-DF2, 7 differences between them of over 0.2 eV (0.61 on average) were 25% off, and 100% had the right sign. So rev-vdW-DF2 missed our pass mark (0.2 eV and 25%, with differences under 50% off and 85% right in sign). Trends between faces are barely tested. No measured case had a halogen, a precursor or a large ligand, or was on Mo or a compound.", "That check is of clean faces. Among spectators only two values were checked, water's binding among O on Ru and CO's barrier to burning among O on Rh (with 0.44 of a layer, against the measured 0.5), and the mean absolute error was 0.18 eV (20% of the mean size) in rev-vdW-DF2, 0.33 (37%) in r²SCAN+rVV10, 0.18 (21%) in optB88-vdW and 0.27 (30%) in RPBE. These are too few for a pass.", "A lower arrangement may exist. A fragment that is no step's reactant has seldom had such a start.", "Of 161 random states and tops on covered faces, a search twice as long from another seed found one lower by over 0.1 eV for 29 (18%), by 1.12 eV at most, and only a higher one for 25. It found one for 1 of the 2 that had none.", "In 14 random cases with no spin in the narrower cells, VASP's r²SCAN+rVV10 gave the saddles' heights over their two ends within 0.008 eV of this program's on average (1.0% of their mean size), and 0.04 eV at worst."], "search": "The learned potential PET-MAD relaxed 56 starts, and then 32 changes to the lowest. Some were set aside, as it broke up (47 starts); a spectator broke up (6 starts); it bonded to a spectator (1 start). Another learned potential relaxed the lowest again. DFT relaxed 4 of the proposed structures.", "reaction": "2 SiH4(g) → SiH3SiH2* + 1.5 H2(g)", "its_energy_eV": {"covered": {"rev-vdW-DF2": 1.45, "r²SCAN+rVV10": 1.48, "optB88-vdW": 1.4, "RPBE": 1.7, "range": "0.30 eV, 20% of their mean size (0.08 eV without RPBE)", "signs": "agree"}}, "in_rev-vdW-DF2": {"bonded": "it lies clear of the slab", "bonds_to_the_slab_Å": "none, and the nearest contact is 6.18 Å", "own_bonds_Å": {"Si1–H2": 1.49, "Si1–H3": 1.49, "Si1–Si4": 2.32, "Si4–H5": 1.49, "Si4–H6": 1.49, "Si4–H7": 1.49}, "bader_charge_e": 0.26, "bader_charges_e": {"Si1": 1.05, "H2": -0.64, "H3": -0.64, "Si4": 2.34, "H5": -0.61, "H6": -0.62, "H7": -0.62}, "work_function_eV": {"the_layer_alone": 6.14, "with_it": 5.11}, "moment_of_the_cell_μB": 0.76, "wavenumbers_cm-1": "19 24 37 45 60 82 150 228 359 419 488 602 802 896 904 924 2142 2165 2189 2197 2214", "to_the_nearest_spectators_Å": ["H5–F(l) 2.74", "Si4–F(l) 3.42", "Si4–F(l) 3.61"], "structure_Å": "Si1 0.00 0.00 8.91; H2 1.34 0.14 9.53; H3 -1.09 0.01 9.92; Si4 -0.29 -0.90 6.78; H5 0.83 -0.40 5.95; H6 -1.62 -0.44 6.30; H7 -0.26 -2.39 6.88; F(l) 2.08 -1.01 3.58; F(l) -1.12 -2.44 3.84; F(l) -0.88 0.80 3.66"}, "notes": ["On the clean face it relaxed to 2 SiH* + 3 H*.", "Some of the clean face's values are from a cell of another width."], "doubts": ["Some of these results are doubtful; see the notes after them."], "notes_on_the_results": {"doubts": ["In rev-vdW-DF2 3 of 4 starts of SiH3SiH2* didn't stay as they were. The lowest of those became 2 SiH* + 3 H*, 6.49 eV below the given state, which may be short-lived."]}, "run_times": ["a search for a fragment's layers with the learned potential PET-MAD (234 atoms): 5,997 s on 16 vCPUs (AMD EPYC).", "anneals by molecular dynamics, and relaxations with a learned potential, and not DFT (192 atoms): 169 s on one shared H100.", "relaxations with a learned potential, and not DFT, 2 runs (192 to 199 atoms): 2 to 3 s each on one shared H100.", "rev-vdW-DF2 relaxation of a slab in our DFT code, 8 runs (192 to 199 atoms): 476 to 6,592 s each on 16 vCPUs (AMD EPYC, Intel Xeon).", "a run of our DFT code that needed more memory, 4 runs (192 to 199 atoms): 316 to 568 s each on 16 vCPUs (AMD EPYC, Intel Xeon).", "a run of our DFT code that needed more memory (192 atoms): 1,212 s on 32 vCPUs (AMD EPYC).", "rev-vdW-DF2 single point on a slab in our DFT code, with a search for lower electronic states (192 atoms): 1,584 s on 60 vCPUs (Intel Xeon).", "a search for a fragment's poses with the learned potential PET-MAD (157 atoms): 295 s on 16 vCPUs (Intel Xeon).", "a search for a fragment's poses among spectators with the learned potential PET-MAD (199 atoms): 1,000 s on 16 vCPUs (AMD EPYC).", "rev-vdW-DF2 single point on a slab in our DFT code, with a search for lower electronic states, 2 runs (192 to 199 atoms): 1,316 to 3,777 s each on 32 vCPUs (AMD EPYC, Intel Xeon).", "r²SCAN+rVV10 single point on a slab in our DFT code, with a search for lower electronic states (192 atoms): 4,239 s on 16 vCPUs (Intel Xeon).", "optB88-vdW single point on a slab in our DFT code, with a search for lower electronic states (192 atoms): 637 s on 16 vCPUs (Intel Xeon).", "RPBE single point on a slab in our DFT code, with a search for lower electronic states (192 atoms): 284 s on 16 vCPUs (Intel Xeon).", "rev-vdW-DF2 single point on a slab in our DFT code, with a search for lower electronic states (192 atoms): 329 s on 16 vCPUs (Intel Xeon).", "rev-vdW-DF2 relaxation of a slab in our DFT code (199 atoms): 3,867 s on 32 vCPUs (AMD EPYC).", "rev-vdW-DF2 force constants of an adsorbate by finite differences in our DFT code, 2 runs (199 atoms): 2,061 to 2,317 s each on 16 vCPUs (Intel Xeon).", "r²SCAN+rVV10 single point on a slab in our DFT code, with a search for lower electronic states (199 atoms): 1,608 s on 32 vCPUs (AMD EPYC).", "optB88-vdW single point on a slab in our DFT code, with a search for lower electronic states (199 atoms): 1,343 s on 32 vCPUs (AMD EPYC).", "RPBE single point on a slab in our DFT code, with a search for lower electronic states (199 atoms): 1,242 s on 32 vCPUs (Intel Xeon)."]}